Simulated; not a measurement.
{"formula": "SnSO4", "space_group": "P2_1/c", "property": "spin–orbit splittings at the band edges", "method": {"name": "r²SCAN with spin–orbit coupling", "program": "dft", "known_error": "In our tests on 11 semiconductors with no atom heavier than tellurium, r²SCAN's split-off energies were typically 5% under the measured ones (in Carrier and Wei, arXiv:cond-mat/0403409), while its gaps are usually too narrow, and its spin splittings have had only one test against measurement (Sakano et al., arXiv:1205.3005)."}, "notes": ["The bands, and so the gap, were made self-consistent with spin–orbit coupling, with no atom moved.", "The crystal has an inversion, which with time reversal keeps every level twofold, so no band's spins are split.", "Coordinates of k are in the reciprocal axes of the conventional cell.", "The remaining notes are on the crystal's structure and ground state.", "A crystal with this formula and space group has been made, but this one began from another, predicted structure, and needn't have the same arrangement of atoms.", "The gap in r²SCAN is typically 20 to 30% too narrow, by our tests."], "structure": {"cell": {"a": 5.233, "b": 7.53, "c": 9.234, "beta": 92.73}, "sites": [["Sn", "4e", 0.2161, 0.2516, 0.1914], ["S", "4e", 0.255, 0.6875, 0.5935], ["O", "4e", 0.0397, 0.6932, 0.1312], ["O", "4e", 0.2179, 0.6281, 0.4433], ["O", "4e", 0.2588, 0.5366, 0.6992], ["O", "4e", 0.5005, 0.2151, 0.3854]], "relaxed_in": "r²SCAN", "starting_structure": "a calculated one from the Alexandria database"}, "values": {"r²SCAN_gap_without_the_coupling_eV": 4.74, "r²SCAN_gap_with_the_coupling_eV": 4.7, "valence_top_at": "near k = (0.49, 0.27, −0.01)", "conduction_bottom_at": "near k = (0.5, 0.46, 0)", "valence_spin_splitting_meV": 0, "valence_spin_splitting_coefficient_α_eV_Å": 0, "conduction_spin_splitting_meV": 0, "conduction_spin_splitting_coefficient_α_eV_Å": 0}, "ground_state": {"method": "r²SCAN", "program": "dft", "energy_above_hull_meV_per_atom": 45, "magnetic_order": "none"}, "notes_on_the_results": {"notes": ["Without the coupling, neither edge is a threefold level that lies clear of the other bands, so no split-off energy is given."]}, "run_times": {"this_property": ["r²SCAN+SOC single point with band energies (24 atoms, 36 k-points, with a search for the band edges over many further k-points): 22 s on 16 vCPUs (AMD EPYC)."]}}